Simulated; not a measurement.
{"film": "amorphous In–Ga–Zn oxide (In:Ga:Zn = 3:1:2)", "defect": "one H in an oxygen vacancy", "series": "Single H atoms in oxygen vacancies in amorphous In–Ga–Zn oxide (In:Ga:Zn = 3:1:2), from site to site", "method": "Plane-wave PAW DFT in our DFT code, at the one k-point (¼, ¼, ¼) and at the film's own fixed lattice. r²SCAN found the structures, with the middle of a smooth cutoff at 330 eV in the searches and then at 540 eV. HSE06, DD-PBE0 and HISS are single points at those structures, at 510 eV. DD-PBE0 has 1/ε∞ = 0.26 of exact exchange, by the film's calculated ε∞, and HISS is a double range-separated hybrid. An even number of electrons was relaxed without spin, and then tested for a lower magnetic state in r²SCAN, but in the hybrids only at saddles with a narrow gap. \"HSE06, relaxed\" is no single point, but has each structure converged again in HSE06. At each charge DFT relaxed starting structures about the site, and for a full shell that stayed there a learned potential proposed more. The lowest form at the site was taken, which needn't be the lowest in the cell. Where hops were searched, it then settled, step by step, into any lower minimum that it reaches with its electrons kept, either over less than 0.2 eV or, if that minimum is no hop away, by a way no higher than its lowest hop. Values are for the settled form unless they say otherwise. Only forms with the H on metal were searched, and a hydroxyl beside trapped electrons may lie lower. Further electrons count as the defect's if a metal within 4.2 Å of the H has a good share of them, so their trap may be a new bond beside it. Some starts at −1 moved metals or an O by 1 to 3 Å to make room for one, and how fast such a form arises is unknown. The learned potential followed up only the first round of those starts, and only where that gave a new or lower form. A formation energy has the Fermi level at the conduction edge, counts O from ½O₂ and H from ½H₂ at rest, and has Kumagai and Oba's correction for a charge's images. A level (q/q′) is the Fermi level at which those charges tie. Levels are counted from the same method's conduction edge in the perfect cell, with its atoms at rest, so a negative one is in the gap and a positive one in the band. That edge is at Γ, from a 2×2×2 mesh. Electrons that spread over more than a quarter of the atoms are the band's, and give no value. Atoms' shares and charges, lengths and harmonic wavenumbers are r²SCAN's. A free energy adds the ideal gas and three modes for each atom that comes or goes, and no other change in the film's vibrations or edges. To see whether the glass itself had relaxed, each full shell's form was undone, with any missing O put back in the best of up to 25 holes. A form one hop away wasn't, and may include such a gain. It's the end of one of the lowest few hops, and others may end lower. In, Ga and Zn count as bonded to O within 2.65, 2.35 and 2.5 Å, and to H within 2.45, 2.2 and 2.25. A bond to O is broken or made if it passes that by 0.15 Å on both sides. Coordinates are in Å from the O, the vacant site, the H or the middle of two H.", "film's_making": "The film is modelled by 7 cubic, periodic and stoichiometric cells of 168 atoms, with no surface and no hydrogen of their own. A learned potential cooled each from a melt, at 10 K/ps from 1,900 to 700 K, at no pressure. 1 more of this film's cells was dropped for beginning to crystallise. r²SCAN relaxed the cells to zero pressure, though a cube keeps a shear stress of about 1 GPa, and aged them: it put a vacancy (neutral, and +2) or a proton at each O, or a hydride beside each metal atom, relaxed, undid that and relaxed again, and kept any form that was over 0.04 eV lower with no O–O or metal–metal bond. A wider search can still find lower ones. A sputtered or ALD film isn't made so, and its structure may differ.", "known_errors": "At 34 sites r²SCAN's search was repeated with twice the effort and another seed. Of their 60 forms, 49 kept their energy within 0.05 eV. Seven came out lower, by up to 0.4 eV (about 30% of r²SCAN's gap), and four higher, by up to 0.75. Forms in five compositions were relaxed again in cells eight times as large, in r²SCAN at the lower cutoff and with no new search. Some bare vacancies then gave their electrons to the band, and fell by 0.4 to 1.5 eV (30% of r²SCAN's gap or more), so the small cell can hold forms that a film wouldn't. They were all three neutral ones whose filled level lay within 0.3 eV of the conduction edge, three of 13 from there to 0.7, and seven of nine at +1 within 0.6, but none of 13 deeper forms. With electrons kept at the defect, 39 levels moved by 0.05 eV (root mean square; 4% of that gap), and 81 formation energies by 0.06, but 20 others, in which more than five atoms move over 0.5 Å, by 0.18 (15%). At the same structures, 16 r²SCAN levels differed in VASP by 0.04 eV, and 40 formation energies by 0.07 (root mean squares; 3 and 5% of the gap). From each method's conduction edge, 29 levels lay on average 0.57 eV higher in r²SCAN than in the RPA with G₀W₀'s edge, and 0.40 higher in HSE06 (19 and 14% of G₀W₀'s gap). DD-PBE0's and HISS's differed from the RPA's by 2 and 5% of it (root mean squares), though their gaps are 17% wider. Those tests were made before starts that rearrange the film were added at −1. With about twice the starts, that form's energy then stayed within 0.05 eV at 11 of 16 sites, fell at two, by up to 0.7 eV (about half of r²SCAN's gap), and rose at three, by up to 0.5. In cells eight times as large, 20 forms with two electrons trapped beside one H were relaxed again too. Five of the nine whose filled level lay over r²SCAN's conduction edge or within 0.3 eV of it gave them to the band, but none of 11 deeper ones. With their electrons kept, their levels moved by 0.05 eV (root mean square; 3% of r²SCAN's gap). ", "lab_check": "We found no measured thermodynamic level or formation energy of this defect in an amorphous film, so those and their trends with composition are unchecked. In crystalline ZnO, r²SCAN makes H on an O site a shallow donor, as is observed. Five of hydrogen's harmonic wavenumbers in crystalline ZnO and In₂O₃ were 5.3% from measured ones in r²SCAN (root mean square, with the stretches' anharmonicity taken out), which just misses our bar of 5%. This defect's two were 8% low and 5% high. HSE06's gap of amorphous InGaZnO₄ is 21% under measured ones, and DD-PBE0's and HISS's are 8 to 9% over.", "cell": {"atoms": "In36 Ga12 Zn24 O96", "side_Å": 12.86, "film's_density_g/cm³": 6.19}, "site": "cell 6, site 90 (In3), an O that was chosen at random, apart from its cell's others", "that_O_in_the_perfect_film": {"its_metals_(and_how_many_O_each_has)": "In at 2.09 Å (5 O), In at 2.10 Å (5 O), In at 2.15 Å (5 O)", "Bader_charge_e": -1.26, "electron's_potential_energy_over_the_mean_at_O_eV": 0.07, "atoms_within_3.5_Å_xyz": "O 0.00 0.00 0.00; In 0.16 2.01 0.52; In 1.64 -1.23 -0.41; In -1.60 0.37 -1.39; O -2.28 -1.58 -0.76; O -1.79 2.26 -0.60; O 1.17 2.40 -1.30; O 3.22 0.18 -0.24; O -0.50 0.62 -3.21; O 2.18 -0.78 -2.49; O 0.82 -3.06 -1.27; Zn 1.62 1.17 -2.86"}, "cell's_gap_eV": {"r²SCAN": 1.11, "HSE06": 2.2, "DD-PBE0": 2.98, "HISS": 3.09, "HSE06, relaxed": 2.25}, "calculated_static_permittivity_in_the_correction": 13.9, "charges": [{"charge": "+1", "starting_structures": "28", "hydrogen_is": "H on metal", "hydrogen": [{"nearest_O_Å": 2.914, "its_metals": "In at 1.87 Å (4 O), In at 2.10 Å (4 O)", "Bader_charge_e": -0.44}], "from_the_chosen_site_Å": 0.55, "film's_change": {"furthest_move": "O by 1.26 Å", "move_over_0.5_Å": "2 O, 1 Zn and 1 In", "bonds_broken": "2 In–O and 1 Zn–O", "bonds_made": "1 In–O and 2 Zn–O"}, "atoms_within_3.5_Å_xyz": "H 0.00 0.00 0.00; In 1.31 -1.14 -0.70; In -0.26 2.06 0.30; O -2.22 1.86 -0.34; O 2.86 0.30 -0.56; O 0.68 2.41 -1.57; O -2.59 -1.29 -1.17; In -2.30 0.81 -2.06; O 1.53 2.44 1.42; O 2.15 -2.34 0.75; O 2.36 0.04 2.39; O 1.77 -0.69 -2.79; O 0.49 -2.94 -1.58", "H's_wavenumbers_cm⁻¹": [1306, 743, 559], "formation_energy_eV": {"r²SCAN": 2.69, "HSE06": 2.57, "DD-PBE0": 2.91, "HISS": 3.07, "HSE06, relaxed": 2.59}, "of_which_the_images'_correction_in_r²SCAN_eV": 0.04, "to_add_for_a_free_energy_eV": {"for its O, against 0.2 bar of O₂": {"100 °C": -0.38}, "for its H, against 0.05 bar of H₂": {"100 °C": 0.27}, "note": "Those two gases can't be in equilibrium together. In H₂, water sets a far lower potential for O, which wasn't calculated."}}, {"charge": "0", "starting_structures": "7, of which 5 gave electrons to the conduction band", "hydrogen_is": "H on metal", "hydrogen": [{"nearest_O_Å": 2.702, "its_metals": "In at 1.84 Å (4 O), In at 2.25 Å (3 O)", "Bader_charge_e": -0.42}], "trapped_electrons": {"of_the_highest_filled_level": "In with 3 O has 33% (and gains 0.55 e)"}, "from_the_chosen_site_Å": 0.36, "film's_change": {"furthest_move": "O by 1.88 Å", "move_over_0.5_Å": "2 O and 1 In", "bonds_broken": "1 In–O", "bonds_made": "2 In–O"}, "trapped_electrons'_Kohn–Sham_level_eV": {"r²SCAN": 0.1, "HSE06": -0.33, "DD-PBE0": -1.05, "HISS": -0.8, "HSE06, relaxed": -0.45}}, {"charge": "−1", "starting_structures": "64, of which 33 gave electrons to the conduction band, 6 went to another place or bonding and 1 trapped their charge elsewhere in the film", "hydrogen_is": "H on metal", "hydrogen": [{"nearest_O_Å": 2.488, "its_metals": "In at 1.81 Å (4 O), In at 2.16 Å (4 O)", "Bader_charge_e": -0.45}], "trapped_electrons": {"of_the_highest_filled_level": "In with 3 O has 38% (and gains 0.99 e)"}, "from_the_chosen_site_Å": 0.88, "film's_change": {"furthest_move": "O by 1.88 Å", "move_over_0.5_Å": "2 O and 1 In", "bonds_broken": "1 In–O", "bonds_made": "2 In–O"}, "atoms_within_3.5_Å_xyz": "H 0.00 0.00 0.00; In 1.63 -0.76 0.12; In -1.74 0.97 -0.82; O -2.29 -0.96 -0.07; In -0.05 2.43 1.26; O 0.80 -2.60 -0.74; Zn -1.17 -2.48 -0.69; O -0.59 1.18 -2.58; O 2.16 -0.28 -1.94; O 1.04 2.88 -0.65; Zn 1.53 1.68 -2.20; O 3.14 0.70 0.36; O -1.95 2.83 -0.01; O 2.43 -1.84 1.68", "H's_wavenumbers_cm⁻¹": [1455, 626, 494], "trapped_electrons'_Kohn–Sham_level_eV": {"r²SCAN": 0.25, "HSE06": -0.14, "DD-PBE0": -0.82, "HISS": -0.47, "HSE06, relaxed": -0.29}, "of_which_the_images'_correction_in_r²SCAN_eV": 0.07, "to_add_for_a_free_energy_eV": {"for its O, against 0.2 bar of O₂": {"100 °C": -0.38}, "for its H, against 0.05 bar of H₂": {"100 °C": 0.27}, "note": "Those two gases can't be in equilibrium together. In H₂, water sets a far lower potential for O, which wasn't calculated."}}], "stable_charge_at_the_conduction_edge,_before_any_hop": {"r²SCAN": "+1", "HSE06": "+1", "DD-PBE0": "+1", "HISS": "+1", "HSE06, relaxed": "+1"}, "those_methods_agree_on_it": true, "formation_energy_of_this_site's_vacancy_with_no_H,_before_any_settling_elsewhere,_by_charge_eV": {"+2": {"r²SCAN": 2.67, "HSE06": 2.66, "DD-PBE0": 3.34, "HISS": 3.55, "HSE06, relaxed": 2.7}, "0": {"r²SCAN": 3.63, "HSE06": 3.45, "DD-PBE0": 3.49, "HISS": 3.88, "HSE06, relaxed": 3.45}}, "energy_of_filling_it_from_H₂,_for_each_H,_with_electrons_at_the_conduction_edge_eV": {"from charge 0 to +1": {"r²SCAN": -0.93, "HSE06": -0.88, "DD-PBE0": -0.57, "HISS": -0.81, "HSE06, relaxed": -0.86}, "from charge +2 to +1": {"r²SCAN": 0.02, "HSE06": -0.09, "DD-PBE0": -0.43, "HISS": -0.48, "HSE06, relaxed": -0.11}}, "notes": ["At charge 0, in r²SCAN, HSE06 and relaxed HSE06, the highest filled level lies over the conduction edge or within 0.6 eV of it, so in a larger cell the band may take its electrons.", "At charge −1, in r²SCAN, HSE06 and relaxed HSE06, the highest filled level lies over the conduction edge or within 0.3 eV of it, so in a larger cell the band may take its electrons.", "At charge −1, the film doesn't go back once the defect is undone, but in r²SCAN stays 0.31 eV over where it began."], "note_on_the_runs": "A run of rough relaxations has up to four, with the time of all and the steps of the longest.", "run_times": ["rough r²SCAN relaxations of a search, in our DFT code, 20 runs (168 atoms): 49 to 610 s each on 8 vCPUs (AMD EPYC, Intel Xeon).", "relaxations with a learned potential, and not DFT, 2 runs (168 atoms): 6 to 10 s each on one shared H100.", "rough r²SCAN relaxations of a search, in our DFT code, 29 runs (168 atoms): 85 to 2,740 s each on 4 vCPUs (AMD EPYC, Intel Xeon).", "r²SCAN relaxation and single point, in our DFT code, 5 runs (168 atoms): 220 to 878 s each on 8 vCPUs (AMD EPYC, Intel Xeon).", "single points in HSE06, DD-PBE0, HISS, with the search for lower states, in our DFT code, 2 runs (168 atoms): 40 to 42 s each on one H200.", "HSE06 relaxation and single point, in our DFT code, 2 runs (168 atoms): 26 to 32 s each on one H200.", "r²SCAN force constants by finite differences, in our DFT code, 3 runs (168 atoms): 251 to 612 s each on 8 vCPUs (AMD EPYC, Intel Xeon).", "single points in HSE06, DD-PBE0, HISS, with the search for lower states, in our DFT code, 2 runs (168 atoms): 51 to 85 s each on one H100.", "HSE06 relaxation and single point, in our DFT code, 2 runs (168 atoms): 25 to 58 s each on one H100.", "the molecule O₂ in each method, in our DFT code (2 atoms): 46 s on one H200.", "the molecule H₂ in each method, in our DFT code (2 atoms): 46 s on one H200.", "single points in r²SCAN, HSE06, DD-PBE0, HISS, with the search for lower states, in our DFT code (168 atoms): 137 s on one H200.", "single points in HSE06, with the search for lower states, in our DFT code (168 atoms): 41 s on one H200."]}